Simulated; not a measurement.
{"material": "amorphous Si₄₀K₂₇Al₂₀Ge₁₃ oxide", "family": "silicate glasses and oxynitrides", "design": {"base": "Si", "second": "Al", "second_percent": 20, "third": "Ge", "third_percent": 13, "fourth": "K", "fourth_percent": 27, "nitrogen": 0}, "nominal_atomic_percent": {"Al": 8.02, "Ge": 5.21, "K": 10.82, "O": 59.92, "Si": 16.03}, "method": "One cell of this glass, which learned potentials quenched from the melt and DFT then relaxed. One cell's values scatter about the glass's. Springs kept the hot anions from pairing. So fast a quench leaves more disorder than a real glass has, and the composition may really crystallise or unmix. VASP then calculated the cells in r²SCAN+rVV10 at one k-point, without spin. A cell counts as relaxed if no force is over 0.15 eV/Å. A learned potential proposes how the ions follow a strain or a field, and directions in which it slides are pinned. That can leave one cell's modulus a fifth too high. The moduli are Voigt's averages, an upper bound. Neighbours are counted within 1.32 times the cation's usual distance to its three nearest anions, and their means are over the cations. The mean bond length averages each kind of bond's median. The formation energy is from the elements' crystals and molecules, whose runs had their own cutoff and k-meshes, with no correction. The electrons' responses are plain r²SCAN's. The spectrum is of independent electrons on a finer mesh, with the empty bands raised by HSE06's shift. Tauc's line is fitted where α is 30,000 to 200,000 per cm, and no gap is given where it ends well below the cells' lowest transitions. The index is at 633 nm, from ε∞ in a finite field, with that spectrum's dispersion.", "check_against_measurements": {"summary": "Against measurements on dense films and bulk glasses of oxides and oxynitrides, this method's mean error, and its root-mean-square error in a change, were: density 1% low and 5% (45 cases); Young's modulus 18% low and 21% (29 cases); index 1% high and 3% (34 cases); dielectric constant κ 3% low and 37% (76 cases); Tauc gap 13% low and 23% (31 cases, and 1 with no value). Over amorphous materials of all sorts, they were 1% high and 2% for 50 bond lengths, and 1% high and 13% for 53 coordination numbers. No formation energy or thermal conductivity was compared.", "properties": {"density": {"bar": "met", "least_change_taken_as_resolved": "12%"}, "Young's modulus": {"bar": "missed, with an error in a change of 21% (23% among films), against a bar of 11% and 64% for predicting no change", "least_change_taken_as_resolved": "26%"}, "refractive index": {"bar": "missed, with an error in a change of 4.1% among films, against a bar of 3.5% and 19% for predicting no change", "least_change_taken_as_resolved": "7%"}, "dielectric constant κ": {"bar": "missed, with an error in a change of 37% (45% among films), against a bar of 15% and 90% for predicting no change", "least_change_taken_as_resolved": "57%"}, "Tauc gap": {"bar": "missed, with an error in a change of 23%, against a bar of 9% and 39% for predicting no change", "least_change_taken_as_resolved": "26%"}, "mean bond length": {"bar": "missed, with an error in a change of 2.7% among films, against a bar of 2% and 22% for predicting no change", "least_change_taken_as_resolved": "4%"}, "mean coordination number": {"bar": "missed, with an error in a change of 13% (15% among films), against a bar of 10% and 69% for predicting no change", "least_change_taken_as_resolved": "17%"}}}, "atoms_in_the_cell": {"Al": 8, "Ge": 5, "K": 10, "O": 59, "Si": 16}, "density_g_per_cm3": 2.481, "youngs_modulus_gpa": 37.479, "mean_coordination": 4.692, "mean_bond_length_angstrom": 2.128, "formation_energy_ev_per_atom": -2.729, "bulk_modulus_gpa": 27.19, "shear_modulus_gpa": 14.753, "failures": [], "structure_from_the_learned_potential": {"cubic_cell_side_angstrom": 11.656, "positions_angstrom": {"Al": [[1.25, 4.291, 3.624], [4.601, 4.5, 5.67], [1.512, 2.534, 9.086], [4.06, 3.45, 2.576], [2.25, 9.171, 10.696], [1.846, 7.63, 7.975], [10.767, 4.027, 1.42], [3.59, 0.588, 11.167]], "Ge": [[8.387, 10.468, 4.205], [10.706, 1.88, 11.156], [5.666, 10.051, 5.933], [7.287, 0.334, 1.538], [7.565, 0.375, 6.629]], "K": [[1.0, 1.109, 2.777], [10.033, 3.468, 8.018], [5.88, 9.841, 10.131], [11.191, 9.729, 6.188], [10.618, 6.619, 4.477], [2.151, 8.973, 2.581], [7.034, 6.439, 7.743], [7.497, 2.977, 3.774], [2.51, 11.184, 8.016], [7.936, 6.867, 0.558]], "O": [[7.882, 7.999, 9.938], [7.737, 11.113, 0.115], [1.842, 8.993, 9.034], [9.427, 8.178, 7.786], [6.668, 10.671, 7.295], [2.368, 3.426, 2.623], [1.492, 2.068, 7.417], [10.208, 6.013, 9.297], [9.762, 9.515, 0.434], [4.957, 3.78, 10.108], [2.532, 1.129, 5.227], [8.985, 4.029, 1.543], [4.483, 4.822, 3.838], [0.209, 7.184, 7.42], [10.596, 7.088, 0.216], [2.87, 6.401, 8.721], [10.335, 0.187, 11.344], [4.862, 1.994, 3.142], [2.75, 8.037, 6.524], [1.598, 10.382, 4.779], [6.157, 3.814, 6.204], [4.092, 10.781, 5.889], [3.471, 8.09, 11.451], [5.362, 6.122, 11.52], [0.882, 6.517, 10.322], [7.139, 4.249, 11.381], [3.389, 3.413, 6.107], [9.642, 5.757, 6.755], [8.894, 11.541, 5.639], [5.202, 1.079, 10.546], [0.828, 9.106, 0.168], [5.067, 2.153, 8.062], [3.713, 6.559, 1.915], [4.621, 6.037, 6.397], [9.444, 9.182, 4.113], [3.077, 10.71, 10.719], [9.095, 2.594, 10.861], [0.042, 1.904, 9.758], [6.23, 1.216, 5.752], [5.665, 11.465, 1.799], [8.886, 10.383, 9.589], [2.024, 5.879, 3.911], [5.421, 8.41, 6.407], [8.325, 0.064, 2.922], [3.024, 1.85, 9.844], [2.961, 5.428, 11.275], [4.078, 7.479, 4.295], [3.594, 11.262, 3.347], [11.385, 4.65, 2.875], [7.379, 2.037, 1.221], [11.233, 2.344, 1.076], [10.999, 4.604, 11.429], [10.672, 8.664, 9.881], [6.64, 10.202, 4.495], [7.681, 1.893, 7.576], [0.97, 3.268, 5.047], [3.386, 0.994, 1.172], [4.943, 3.874, 1.157], [1.582, 4.193, 9.348]], "Si": [[8.185, 3.214, 0.409], [11.062, 6.007, 10.698], [6.186, 2.39, 6.917], [9.117, 8.741, 9.297], [2.896, 11.258, 4.837], [2.144, 5.577, 9.863], [4.392, 0.651, 2.395], [4.118, 7.49, 5.958], [4.649, 2.273, 9.619], [9.2, 10.75, 11.163], [5.526, 4.478, 11.477], [2.066, 2.52, 5.963], [10.352, 6.739, 7.77], [3.531, 6.183, 3.477], [3.831, 6.621, 0.285], [11.0, 8.633, 11.467]]}}, "structure_relaxed_by_dft": {"cubic_cell_side_angstrom": 11.652, "positions_angstrom": {"Al": [[1.245, 4.27, 3.664], [4.618, 4.471, 5.66], [1.537, 2.542, 9.111], [4.064, 3.427, 2.602], [2.239, 9.192, 10.702], [1.845, 7.643, 7.981], [10.768, 4.027, 1.427], [3.601, 0.601, 11.185]], "Ge": [[8.386, 10.47, 4.204], [10.679, 1.905, 11.13], [5.663, 10.036, 5.946], [7.27, 0.343, 1.521], [7.571, 0.355, 6.669]], "K": [[0.984, 1.051, 2.742], [10.348, 3.407, 7.639], [5.865, 9.843, 10.07], [11.189, 9.735, 6.215], [10.708, 6.722, 4.435], [2.199, 8.966, 2.537], [7.051, 6.408, 7.739], [7.525, 2.898, 3.802], [2.52, 11.196, 8.031], [7.908, 6.936, 0.59]], "O": [[7.858, 7.994, 9.915], [7.717, 11.144, 0.076], [1.839, 9.006, 9.039], [9.405, 8.156, 7.757], [6.658, 10.641, 7.323], [2.371, 3.38, 2.701], [1.511, 2.073, 7.44], [10.193, 6.005, 9.265], [9.726, 9.535, 0.393], [4.959, 3.802, 10.119], [2.457, 1.085, 5.232], [8.993, 4.018, 1.574], [4.5, 4.812, 3.836], [0.217, 7.194, 7.425], [10.563, 7.103, 0.178], [2.885, 6.436, 8.747], [10.325, 0.199, 11.259], [4.881, 1.977, 3.162], [2.751, 8.041, 6.533], [1.611, 10.301, 4.773], [6.173, 3.802, 6.202], [4.09, 10.786, 5.907], [3.427, 8.1, 11.483], [5.327, 6.137, 11.543], [0.857, 6.516, 10.3], [7.125, 4.288, 11.432], [3.415, 3.354, 6.06], [9.688, 5.751, 6.691], [8.891, 11.534, 5.65], [5.217, 1.096, 10.581], [0.801, 9.126, 0.143], [5.087, 2.161, 8.086], [3.664, 6.553, 1.935], [4.588, 6.006, 6.392], [9.474, 9.2, 4.096], [3.082, 10.721, 10.731], [9.053, 2.596, 10.877], [0.037, 1.949, 9.739], [6.228, 1.19, 5.781], [5.652, 11.441, 1.79], [8.845, 10.383, 9.536], [2.038, 5.845, 3.97], [5.418, 8.387, 6.42], [8.304, 0.077, 2.92], [3.038, 1.861, 9.866], [2.919, 5.436, 11.292], [4.087, 7.473, 4.301], [3.597, 11.25, 3.364], [11.411, 4.654, 2.872], [7.337, 2.058, 1.237], [11.223, 2.342, 1.066], [10.986, 4.606, 11.431], [10.648, 8.686, 9.842], [6.643, 10.165, 4.505], [7.703, 1.891, 7.591], [0.932, 3.28, 5.112], [3.378, 1.002, 1.194], [4.894, 3.87, 1.163], [1.604, 4.207, 9.316]], "Si": [[8.166, 3.227, 0.437], [11.03, 6.0, 10.674], [6.202, 2.381, 6.932], [9.089, 8.739, 9.261], [2.883, 11.219, 4.845], [2.134, 5.592, 9.863], [4.394, 0.638, 2.408], [4.112, 7.475, 5.967], [4.667, 2.287, 9.643], [9.171, 10.769, 11.108], [5.51, 4.493, 11.502], [2.064, 2.496, 5.967], [10.35, 6.731, 7.743], [3.533, 6.165, 3.5], [3.797, 6.625, 0.307], [10.968, 8.649, 11.432]]}}, "run_times": ["melt and quench on the learned potential PET-MAD-S 1.6 (with VASP's single points, to correct its pressure), 6 runs (98 to 102 atoms): 7,031 to 13,603 s each on 4 vCPUs (AMD EPYC).", "r²SCAN+rVV10 relaxation in VASP, 6 runs (98 to 102 atoms): 646 to 3,262 s each on 16 vCPUs (AMD EPYC, Intel Xeon).", "r²SCAN response to a field in VASP, 4 runs (98 to 101 atoms): 987 to 2,969 s each on 16 vCPUs (AMD EPYC, Intel Xeon).", "r²SCAN+rVV10 force constants in VASP, 4 runs (98 to 101 atoms): 1,058 to 1,993 s each on 16 vCPUs (AMD EPYC).", "r²SCAN+rVV10 elastic constants in VASP, 6 runs (98 to 102 atoms): 2,205 to 3,035 s each on 16 vCPUs (AMD EPYC, Intel Xeon).", "HSE06 levels in VASP, 4 runs (98 to 101 atoms): 167 to 302 s each on 16 vCPUs (AMD EPYC, Intel Xeon).", "r²SCAN optical spectrum in VASP, 4 runs (98 to 101 atoms): 631 to 1,418 s each on 16 vCPUs (AMD EPYC)."]}